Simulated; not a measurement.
{"formula": "NiSb3(PO4)6", "space_group": "R3", "property": "surface energy and band edges", "of": {"face": "(1 0 -1 1)", "terminations": ["2 O, with PO at 0.29 Å beneath it as cut", "2 O, with Sb at 0.19 Å, 2 O at 0.37 Å and P at 0.90 Å beneath it as cut"]}, "method": {"name": "r²SCAN+U (U = 2.4 eV on Ni) on a slab", "program": "dft"}, "notes": ["The cut breaks 4.7 Sb–O (1.95 to 1.96 Å), 3.1 Ni–O (1.95 to 1.97 Å) and 1.6 P–O (1.55 Å) bonds per nm², for the two new faces together.", "The slab's two sides differ, so its energy and stress are their means, and any pair of numbers is in the order of the terminations.", "The slab is bare and stoichiometric. A learned potential (PET-OMat) chose its cut and starting positions, from which r²SCAN+U relaxed it, with its middle held.", "The values leave out spin–orbit coupling.", "The remaining notes are on the crystal's structure and ground state.", "In our tests on oxides, the gap in r²SCAN with a U missed measured ones by 0.5 eV on average, and was about as often too wide as too narrow.", "r²SCAN+U can choose the wrong magnetic order, or give one to a crystal that really has none."], "caution": "Some of these results are doubtful; see the notes after them.", "structure": {"cell": {"a": 8.273, "c": 22.217}, "sites": [["Ni", "3a", 0, 0, -0.0009], ["Sb", "3a", 0, 0, 0.2092], ["Sb", "3a", 0, 0, 0.4945], ["Sb", "3a", 0, 0, 0.7034], ["P", "9b", 0.0025, 0.7127, 0.6033], ["P", "9b", 0.004, 0.2848, 0.0994], ["O", "9b", 0.0001, 0.8028, 0.5426], ["O", "9b", 0.0334, 0.2027, 0.4418], ["O", "9b", 0.0835, 0.2213, 0.7537], ["O", "9b", 0.0855, 0.2201, 0.0515], ["O", "9b", 0.1429, 0.4612, 0.8279], ["O", "9b", 0.1647, 0.6969, 0.9301], ["O", "9b", 0.1968, 0.7565, 0.6176], ["O", "9b", 0.1976, 0.7532, 0.319]], "relaxed_in": "r²SCAN+U (U = 2.4 eV on Ni)", "starting_structure": "a calculated one from the Alexandria database", "slab": {"atoms": 102, "thickness_A": 20.5, "surface_cell": {"a": 8.27, "b": 8.81, "gamma": 118.0}}}, "values": {"mean_surface_energy_J_per_m2": null, "ionisation_energy_eV": null, "electron_affinity_eV": null}, "ground_state": {"method": "r²SCAN+U", "program": "dft", "energy_above_hull_meV_per_atom": 13, "magnetic_order": "ferromagnetic", "kind_of_order_is_decided_in_this_method": false}, "notes_on_the_results": {"notes": ["The slab, or the cell that it's set against, may not have kept the crystal's state of spins and orbitals, since the slab has under a quarter of that cell's gap. So its figures are unreliable, and none is given as a value.", "In the slab's middle, the orbitals that have a U started from the crystal's own filling. Near its faces they went on from a thinner slab's, which had started from that too. The free atoms were slightly shaken. Some or all of the outer Ni ions ended in another filling than the crystal's. The outer ions' other fillings weren't searched, and one may lie lower.", "The remaining notes are on the crystal's structure and ground state.", "The magnetic order is undecided, since the lowest states are too close to rank with confidence. The spins lie 8.3 Å or more apart and hardly couple, so they would be paramagnetic at all but the lowest temperatures."], "on_the_method": {"known_error": "None applies, since it gives no value."}}, "run_times": {"this_property": ["The learned potential PET-OMat, first guess at the structure, which DFT may not use (34 atoms): 12 s on 4 vCPUs (Intel Xeon).", "The learned potential PET-OMat, screening and relaxations of candidate slabs, 6 runs: from 7 s (at most 96 atoms) to 17 min (at most 200 atoms, 12 faces) on 16 vCPUs, summing to 33 min.", "r²SCAN+U single point, 28 runs (spin-polarised): from 24 s (34 atoms, 36 k-points) to 66 min (102 atoms, 49 k-points, cell with vacuum) on 16 vCPUs (Intel Xeon), summing to 6.2 h.", "r²SCAN+U single point, 2 runs (170 atoms, 35 k-points, spin-polarised, cell with vacuum): 34 to 56 min each on 32 vCPUs (Intel Xeon).", "r²SCAN+U relaxation in a fixed cell, 15 runs (spin-polarised): from 81 s (34 atoms, 36 k-points, 6 steps) to 57 min (102 atoms, 25 k-points, cell with vacuum, 14 steps) on 16 vCPUs, summing to 3.0 h.", "r²SCAN+U single point with band energies, 2 runs (102 atoms, bands at 20 k-points, spin-polarised, cell with vacuum): 5.0 min (16 k-points) and 18 min (49 k-points) on 16 vCPUs (Intel Xeon).", "r²SCAN+U single point with band energies (34 atoms, 16 k-points, bands at 1 k-point, spin-polarised): 38 s on 4 vCPUs (Intel Xeon).", "HSE06 single point with band energies (34 atoms, 16 k-points, bands at 3 k-points, spin-polarised): 3.3 min on 16 vCPUs (Intel Xeon).", "HSE06 single point (68 atoms, 4 k-points, spin-polarised, cell with vacuum): 6.3 h on 16 vCPUs (Intel Xeon).", "HSE06 single point, unfinished (68 atoms, 9 k-points, spin-polarised, cell with vacuum): 10 h on 16 vCPUs (Intel Xeon).", "Together these used 474 vCPU-hours.", "These runs were for 6 cuts of its faces together."]}}